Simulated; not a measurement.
{"formula": "CuZnIrO4", "space_group": "Imma", "property": "band gap", "method": {"name": "HSE06, without phonons or spin–orbit coupling", "program": "dft", "known_error": "In our tests on 44 magnetic insulators of 3d metals, HSE06 missed the measured gap, mostly an edge of absorption, by 0.7 eV on average, and was usually too wide."}, "notes": ["Whether the gap is direct is judged in the zone of the magnetic cell, which is twice as large as the crystal's primitive cell and folds its bands.", "HSE06 with spin–orbit coupling isn't set up here for magnets.", "Spin–orbit coupling, which is left out, may change this gap.", "An atomic sphere holds only a third to three quarters of a 4d or 5d ion's spin.", "The remaining notes are on the crystal's structure and ground state.", "r²SCAN binds monovalent Cu in oxides too weakly against divalent Cu and the metal, by about 0.1 eV for each Cu atom in our test against measurement. So it makes Cu₂O unstable against CuO and Cu, though the real one is stable.", "Without a U, r²SCAN can turn an insulating oxide or halide with moments into a metal.", "The magnetic orders were compared without spin–orbit coupling, which is strong on Ir, and can change which is lowest.", "r²SCAN can give a metal moments that are too large, or that the real one lacks, and can choose the wrong order."], "caution": "Some of these results are doubtful; see the notes after them.", "structure": {"cell": {"a": 5.683, "b": 6.11, "c": 8.94}, "sites": [["Cu", "4c", 0.25, 0.25, 0.25], ["Zn", "4e", 0, 0.25, 0.6604], ["Ir", "4a", 0, 0, 0], ["O", "8h", 0, 0.0314, 0.2246], ["O", "8i", 0.2242, 0.25, 0.9741]], "relaxed_in": "r²SCAN", "starting_structure": "a calculated one from the Alexandria database"}, "values": {"band_gap_eV": 1.33, "gap_type": "indirect, but nearly direct", "least_direct_gap_eV": 1.36, "band_gap_with_spin_orbit_eV": null, "sizes_of_the_largest_moments_within_atomic_spheres_μB": {"Cu": 0.72, "Ir": 0.5, "O": 0.16}}, "ground_state": {"method": "r²SCAN", "program": "dft", "energy_above_hull_meV_per_atom": 86, "band_gap_eV": 0.0, "band_gap_with_spin_orbit_eV": 0.0, "magnetic_order": "antiferromagnetic", "kind_of_order_is_decided_in_this_method": false}, "notes_on_the_results": {"notes": ["HSE06's state is the lower of two that were found with the d or f orbitals filled differently, by 12 meV per atom.", "HSE06 can hold up moments and open a false gap in a compound of a 4d or 5d metal that is really a metal, as many ruthenates and molybdates are.", "The structure was relaxed as a metal's, since r²SCAN leaves it no gap.", "The remaining notes are on the crystal's structure and ground state.", "The magnetic order is undecided, since the lowest states are too close to rank with confidence.", "Spin–orbit coupling takes the ground state's density of states at the Fermi level from 0.20 to 0.16 per eV per atom."]}, "run_times": {"this_property": ["HSE06 single point with band energies (28 atoms, 75 k-points, bands at 10 k-points, spin-polarised): 14 min on 32 vCPUs (AMD EPYC).", "PBEsol+U single point, 3 runs (28 atoms, 8 k-points, spin-polarised): 30 s to 4.0 min each on 4 vCPUs (AMD EPYC), summing to 7.2 min.", "PBEsol+U search for the lowest filling of the orbitals (28 atoms, 8 k-points, spin-polarised, light settings): 4.6 min on 4 vCPUs (AMD EPYC).", "PBEsol+U single point (28 atoms, 8 k-points, spin-polarised): 17 s on 4 vCPUs (AMD EPYC).", "HSE06 single point with band energies, 2 runs (28 atoms, 75 k-points, spin-polarised): 2.2 min (bands at 10 k-points) and 2.3 min (bands at 13 k-points) on 32 vCPUs (AMD EPYC).", "Together these used 11 vCPU-hours."]}}